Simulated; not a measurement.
{"formula": "Zr2FeCoIr2Al2", "space_group": "P-4m2", "property": "Mössbauer parameters", "of": {"nucleus": "193Ir"}, "method": {"name": "r²SCAN", "program": "dft", "known_error": "These runs use the DFT code's usual PAW data, as the ground state did."}, "notes": ["The hyperfine field rests on the calculated magnetic order, leaves out its orbital and dipolar parts, which can be as large, and isn't given as a value. It has hardly been tested at this nucleus, and may be several times off.", "Spin–orbit coupling is left out, which can move the gradients at and beside Ir. In our tests it moved some heavy elements' by next to nothing, and Bi's in Bi₂Se₃ by over half.", "The gradients are those of the magnetic state, whose order, uneven filling of the orbitals or slight distortion can give a site a gradient or an asymmetry that the structure's symmetry forbids.", "The remaining notes are on the crystal's structure and ground state.", "r²SCAN puts the magnetic metals Cr, Fe and Co too low in energy beside many of their compounds, so one that has been made can seem unstable, most of all where that element is among its competing phases.", "r²SCAN can give a metal moments that are too large, or that the real one lacks, and can choose the wrong order."], "caution": "Some of these results are doubtful; see the notes after them.", "structure": {"cell": {"a": 4.387, "c": 6.213}, "sites": [["Zr", "2g", 0, 0.5, 0.2497], ["Fe", "1a", 0, 0, 0], ["Co", "1c", 0.5, 0.5, 0.5], ["Ir", "1b", 0.5, 0.5, 0], ["Ir", "1d", 0, 0, 0.5], ["Al", "2g", 0, 0.5, 0.7501]], "relaxed_in": "r²SCAN", "starting_structure": "a calculated one from the Open Quantum Materials Database"}, "values": {"sites": {"Ir1": {"isomer_shift_mm_per_s": 0.92, "quadrupole_splitting_mm_per_s": -0.28, "Vzz_1e21_V_per_m2": -1.8, "asymmetry": 0, "Vzz_axis": "along c", "contact_hyperfine_field_T": null}, "Ir2": {"isomer_shift_mm_per_s": 1.02, "quadrupole_splitting_mm_per_s": 0.35, "Vzz_1e21_V_per_m2": 2.28, "asymmetry": 0, "Vzz_axis": "along c", "contact_hyperfine_field_T": null}}, "mean_isomer_shift_mm_per_s": 0.97}, "ground_state": {"method": "r²SCAN", "program": "dft", "energy_above_hull_meV_per_atom": 93, "magnetic_order": "antiferromagnetic"}, "notes_on_the_results": {"notes": ["The parameters are for atoms at rest. Velocities are for the γ ray of 73 keV. The splitting has the sign of eQVzz, for the ground level's tabulated quadrupole moment Q of +751 mb (Stone, IAEA, INDC(NDS)-0833, 2021). A site's number counts its element's sites in the structure's order.", "At Ir1, a coarser mesh of k-points changes the quadrupole splitting by 0.06 mm/s.", "At Ir1 the calculation gives a contact hyperfine field of size 21.8 T.", "At Ir2, a coarser mesh of k-points changes the quadrupole splitting by 0.02 mm/s.", "At Ir2 the calculation gives a contact hyperfine field of zero.", "By Löwdin's projections in the DFT code, Ir1's d orbitals hold 8.04 electrons, and dxy + dx²−y² − (dxz + dyz)/2 − dz² is −0.04, with z along the axis of Vzz; Ir2's d orbitals hold 8.05 electrons, and dxy + dx²−y² − (dxz + dyz)/2 − dz² is +0.04, with z along the axis of Vzz. These counts move charge from anions to cations, so they compare only between sites with like neighbours, and to about 0.03 electron. A positive imbalance makes Vzz more positive, but uneven p orbitals, which aren't counted, often outweigh it.", "The isomer shift is against Ir metal, from the density at the nucleus by a straight line that is fitted to the measured shifts of 7 sites. So few sites make the known error itself unsure, and five of them are complex ions, which we calculated in salts of our own choice."]}, "run_times": {"this_property": ["r²SCAN single point with electric field gradients (16 atoms, 768 k-points, spin-polarised): 2.7 min on 16 vCPUs (Intel Xeon).", "r²SCAN single point with electric field gradients on a coarser k-mesh as a check (16 atoms, 360 k-points, spin-polarised): 2.8 min on 4 vCPUs (Intel Xeon).", "r²SCAN single point (16 atoms, 360 k-points, spin-polarised): 34 s on 16 vCPUs (AMD EPYC).", "Together these used 64 vCPU-minutes."]}}